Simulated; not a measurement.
{"formula": "EuRuB", "space_group": "P4/nmm", "property": "Mössbauer parameters", "of": {"nucleus": "99Ru"}, "method": {"name": "r²SCAN+rVV10", "program": "dft", "known_error": "In our tests its isomer shifts missed 11 measured ones by 0.06 mm/s on average, of a range of 1.9."}, "notes": ["The parameters are for atoms at rest. Velocities are for the γ ray of 89.4 keV. The coupling is eQVzz, for the excited level's tabulated quadrupole moment Q of +231 mb (Stone, IAEA, INDC(NDS)-0833, 2021).", "The hyperfine field rests on the calculated magnetic order, leaves out its orbital and dipolar parts, which can be as large, and isn't given as a value. In our tests on two oxides, with parallel spins, it was 0.9 and 2.9 times the measured one.", "The isomer shift is against Ru metal, from the density at the nucleus by a straight line that is fitted to the measured shifts of 11 sites. Four of those are complex ions, which we calculated in salts of our own choice. We haven't compared this nucleus's calculated couplings with measured ones.", "Spin–orbit coupling is left out, which can move the gradients at and beside Eu. In our tests it moved some heavy elements' by next to nothing, and Bi's in Bi₂Se₃ by over half.", "The gradients are those of the magnetic state, whose order, uneven filling of the orbitals or slight distortion can give a site a gradient or an asymmetry that the structure's symmetry forbids.", "The remaining notes are on the crystal's structure and ground state.", "r²SCAN puts Eu's filled 4f levels too high, which narrows the gap of a compound of divalent Eu or closes it, and its volume can be 5% too small."], "caution": "The crystal's structure or ground state is in some doubt; see the notes after the results.", "values": {"sites": {"Ru": {"isomer_shift_mm_per_s": -0.08, "quadrupole_coupling_mm_per_s": 1.32, "Vzz_1e21_V_per_m2": 17.1, "asymmetry": 0, "Vzz_axis": "along c", "contact_hyperfine_field_T": null}}}, "structure": {"origin_choice": 2, "cell": {"a": 3.975, "c": 7.724}, "sites": [["Eu", "2c", 0.25, 0.25, 0.3066], ["Ru", "2a", 0.75, 0.25, 0], ["B", "2c", 0.25, 0.25, 0.9106]], "relaxed_in": "r²SCAN+rVV10", "starting_structure": "a guess, made by putting other elements into another crystal's structure, and relaxing or resizing it with learned potentials"}, "ground_state": {"method": "r²SCAN+rVV10", "program": "dft", "energy_above_hull_meV_per_atom": 18, "magnetic_order": "ferromagnetic"}, "notes_on_the_results": {"notes": ["At Ru the calculation gives a contact hyperfine field of +4.9 T, counted as positive along the crystal's net spin moment.", "By Löwdin's projections, Ru's d orbitals hold 7.28 electrons, and dxy + dx²−y² − (dxz + dyz)/2 − dz² is −0.27, with z along the axis of Vzz. These counts move charge from anions to cations, so they compare only between sites with like neighbours, and to about 0.03 electron. A positive imbalance makes Vzz more positive, but uneven p orbitals, which aren't counted, often outweigh it.", "The remaining notes are on the crystal's structure and ground state.", "r²SCAN+rVV10 can choose the wrong magnetic order in a metal."]}, "run_times": {"this_property": ["r²SCAN+rVV10 single point with electric field gradients, 2 runs (6 atoms, spin-polarised): 17 s (1,536 k-points) and 38 s (3,150 k-points) on 16 vCPUs (AMD EPYC).", "r²SCAN+rVV10 single point (6 atoms, 784 k-points, spin-polarised): 43 s on 4 vCPUs (AMD EPYC).", "Together these used 18 vCPU-minutes."]}}